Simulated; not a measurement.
{"formula": "Tl2MnBr2Cl2", "space_group": "C2/m", "property": "orbital make-up of the electronic states", "method": {"name": "r²SCAN+U+rVV10 (U = 1.7 eV on Mn), with Löwdin's projections of the states", "program": "our DFT code", "known_error": "In our tests on eleven compounds of Cr to Ni, VASP's U, which acts on other orbitals than our DFT code's, gave the d states 1 to 9 points more of the valence edge, in one made the lowest empty state another band's, and moved the d states' centre up by up to 0.4 eV and the anion's p down by up to 0.6 in the five where those were compared, while another choice of orbitals often changes a share by 10 to 60% of itself."}, "notes": ["Our DFT code projects the states on free atoms' orbitals, made orthogonal by Löwdin's method, and our own script averages over energy, so counts and shares are approximate.", "A shell's centre is the mean energy of the middle 80% of its filled states, over all its element's atoms, and its marks are the means around their 10% and 90% points. Its count includes its share of the bonds, so a formally empty shell has one too.", "The U lowers the filled states of the shell that it acts on and raises the empty ones, so these figures depend on its size.", "The shares of the highest filled and the lowest empty state are means over any states that are degenerate with them. Those within 0.3 eV can differ, since a flatter band nearby can outweigh that state.", "The rest of the states lies in shells that aren't named, such as most elements' outer s, or in no orbital, as between the atoms. Most metals' empty p shells aren't projected on, so their neighbours' counts and shares take in part of that weight.", "These states are calculated without spin–orbit coupling, which would split Br 4p and Tl 6p.", "The remaining notes are on the crystal's structure and ground state.", "In our tests on five chlorides and bromides, the gap in r²SCAN with a U was up to 1.5 eV too narrow.", "With spin–orbit coupling a gap in r²SCAN+U+rVV10 is usually too narrow, so it needn't be nearer the real one than the gap without.", "r²SCAN+U+rVV10 can choose the wrong magnetic order, or give one to a crystal that really has none."], "values": {"filled_shells": {"Tl 6s": {"electrons_per_atom": 1.9, "centre_eV": -3.56, "lower_mark_eV": -5.2, "upper_mark_eV": -0.7}, "Tl 6p": {"electrons_per_atom": 0.8, "centre_eV": null, "lower_mark_eV": null, "upper_mark_eV": -1.3}, "Mn 3d": {"electrons_per_atom": 5.2, "centre_eV": -3.21, "lower_mark_eV": -4.1, "upper_mark_eV": -1.1}, "Br 4p": {"electrons_per_atom": 5.5, "centre_eV": -2.04, "lower_mark_eV": -4.0, "upper_mark_eV": -0.7}, "Cl 3p": {"electrons_per_atom": 5.5, "centre_eV": -2.33, "lower_mark_eV": -4.4, "upper_mark_eV": -1.0}}, "shares_within_0.3_eV_of_the_valence_band_top_percent": {"Br 4p": 34, "Cl 3p": 29, "Mn 3d": 20, "Tl 6s": 13, "Tl 6p": 2, "the rest": 1}, "shares_within_0.3_eV_of_the_conduction_band_bottom_percent": {"Tl 6p": 71, "Mn 3d": 8, "Br 4p": 2, "Cl 3p": 2, "Tl 6s": 1, "the rest": 15}, "shares_of_the_highest_filled_state_percent": {"Br 4p": 40, "Cl 3p": 27, "Mn 3d": 19, "Tl 6s": 12, "Tl 6p": 1, "the rest": 1}, "shares_of_the_lowest_empty_state_percent": {"Tl 6p": 75, "Mn 3d": 8, "Tl 6s": 2, "Cl 3p": 1, "Br 4p": 1, "the rest": 13}}, "structure": {"cell": {"a": 15.185, "b": 4.04, "c": 7.457, "beta": 116.52}, "sites": [["Tl", "4i", 0.1546, 0, 0.6793], ["Mn", "2a", 0, 0, 0], ["Br", "4i", 0.4837, 0, 0.7373], ["Cl", "4i", 0.1797, 0, 0.1212]], "relaxed_in": "r²SCAN+U+rVV10 (U = 1.7 eV on Mn)", "starting_structure": "a calculated one from the Alexandria database"}, "ground_state": {"method": "r²SCAN+U+rVV10", "program": "our DFT code", "energy_above_hull_meV_per_atom": 48, "magnetic_order": "antiferromagnetic"}, "notes_on_the_results": {"notes": ["Part of Tl 6p lies far down, among the s bands, which pull its lower mark down to −14.6 eV, and can pull its centre too, which comes out at −4.90 eV, so neither is given as a value.", "Energies are from the valence-band top, and states are counted down to −12 eV, or −17 for Tl 6s, Tl 6p, Br 4p and Cl 3p. A shell may have gaps between its marks, so its centre is a mean and needn't be a level. Weight in a distant band can pull a mark far out, and the centre too."]}, "run_times": {"this_property": ["Our DFT code, r²SCAN+U+rVV10 single point with density of states (14 atoms, 4×4×4 k-mesh, 648-point k-mesh for the density of states, spin-polarised): 86 s on 16 vCPUs (AMD EPYC)."]}}